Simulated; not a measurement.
{"material": "TiB on Ge(110)", "family": "metallic compounds on silicon and germanium", "design": {"semiconductor": "Ge", "face": "(110)", "contact": "TiB"}, "name": "TiB on Ge(110)", "semiconductor": "Ge", "semiconductor_face": "(110)", "contact": "TiB", "contact_structure": "relaxed from COD 9008946", "contact_space_group": "Pnma", "spin": "none, so any magnetic order is left out", "terminating_element": null, "segregated_element": null, "method": "Periodic cells of alternating semiconductor and contact, each with two interfaces and its own orientation of the contact, which takes the strain. The learned potential PET-MAD chose each cell's endings and arrangement. Our DFT code then relaxed all but the semiconductor's middle in r²SCAN (PAW, 480 eV). A barrier joins r²SCAN's Fermi level to the bulk's HSE06 band edges through the electrostatic potential in that middle, with spin–orbit coupling in the valence edge. It and the interface energy are means of the cell's two interfaces. The interface energy is against the bulk semiconductor and the strained contact, whose strain energy is the learned potential's, at the chemical potentials given, which are in the middle of any range that is left free, and against the pure element for any added atoms. That with no reservoir has each cell at the potentials that favour it least, of those that the two crystals allow. A relaxation has settled once its forces are under 0.12 eV/Å and the next step promises under 0.03 eV, or once they are under 0.35 eV/Å and two steps have gained under 0.03 eV.", "check_against_measurements": {"summary": "This method failed its comparison with measurements on such contacts. Against published barriers of 12 compound contacts on Si and Ge, half of them sputtered nitrides and most with one reading, it was 0.30 eV off (root mean square). The difference between two contacts was 0.36 eV off, which is worse than the 0.26 eV of predicting none, and had the right sign in only 7 of 18 pairs that differ by 0.2 eV or more. Three of the nitrides, including the worst miss, had an amorphous layer at the interface, which the calculation lacks, but it fails without them too. SiGe and interface energies are unchecked. So these values are this method's, and aren't known to be a real contact's.", "properties": {}}, "known_limit": "In the comparison with measurements, six of the seven contacts on Ge whose electron barriers were calculated under 0.35 eV measure 0.49 to 0.60 eV. So a low calculated electron barrier on Ge, or a high one for holes, is probably not a real contact's.", "notes": ["every interface is clean and at 0 K; the search lets the outer 3 to 4 Å of each crystal mix, which for a reactive metal can take up most or all of the contact, as that may be only 11 Å thick", "the search is short and can miss the lowest arrangement, and the barriers have no image lowering or band bending", "the k-mesh is shifted to leave out the zone's centre, so states at a band's very edge aren't sampled; a negative barrier means that the Fermi level lies in the band, and its size is rough", "VASP supplied the band edges' small steps from the k-mesh to the true extrema, and the spin–orbit shift"], "caution": "Some of these results are doubtful; see the notes after them.", "electron_barrier_eV": 0.52, "hole_barrier_eV": 0.13, "hse06_band_gap_eV": 0.65, "interface_energy_J_per_m2": 1.23, "interface_energy_with_no_reservoir_J_per_m2": 2.09, "values_are": "means over the cells", "cells_without_a_result": 0, "barrier_standard_error_eV": 0.1, "barrier_standard_error_is": "from the 0.14 eV by which such a contact's cells usually scatter", "chemical_potentials_against_the_elements_eV": {"Ge": 0.0, "Ti": -0.9, "B": -0.9}, "cells": [{"contact_face": "(101)", "contact_strains_percent": [1.3, -3.1], "area_angstrom2": 91.1, "formula": "B48Ge101Ti56", "electron_barrier_eV": 0.58, "hole_barrier_eV": 0.08, "interface_energy_J_per_m2": 1.07, "k_mesh": [4, 2, 1], "largest_force_eV_per_angstrom": 0.061, "relaxation_settled": true, "thickest_mixed_layer_angstrom": 2.1, "contact_atoms": 104, "contact_atoms_over_3.6_angstrom_from_the_semiconductors": 58, "structure_from_the_learned_potential": {"lattice_angstrom": [[-8.027, 0.0, 0.0], [-4.013, -11.351, 0.0], [-2.157, -5.284, 37.488]], "species": ["Ti", "Ti", "Ti", "Ti", "B", "B", "B", "B", "B", "B", "B", "B", "B", "B", "B", "B", "B", "B", "B", "B", "Ti", "Ti", "Ti", "Ti", "Ti", "Ti", "Ti", "Ti", "Ti", "Ge", "Ti", "Ti", "Ge", "Ge", "Ti", "Ge", "Ge", "Ge", "Ge", "Ge", "Ti", "Ge", "Ge", "Ge", "Ge", "Ge", "Ge", "Ge", "Ge", "Ge", "Ge", "Ge", "Ge", "Ge", "Ge", "Ge", "Ge", "Ge", "Ge", "Ge", "Ge", "Ge", "Ge", "Ge", "Ge", "Ge", "Ge", "Ge", "Ge", "Ge", "Ge", "Ge", "Ge", "Ge", "Ge", "Ge", "Ge", "Ge", "Ge", "Ge", "Ge", "Ge", "Ge", "Ge", "Ge", "Ge", "Ge", "Ge", "Ge", "Ge", "Ge", "Ge", "Ge", "Ge", "Ge", "Ge", "Ge", "Ge", "Ge", "Ge", "Ge", "Ge", "Ge", "Ge", "Ge", "Ge", "Ge", "Ge", "Ge", "Ge", "Ge", "Ge", "Ge", "Ge", "Ge", "Ge", "Ge", "Ge", "Ge", "Ge", "Ge", "Ge", "Ge", "Ge", "Ge", "Ge", "Ge", "Ge", "Ge", "Ge", "Ge", "Ge", "Ge", "Ti", "Ti", "Ti", "Ge", "Ti", "Ti", "Ti", "Ti", "Ti", "Ti", "Ti", "Ti", "B", "B", "B", "B", "B", "B", "B", "B", "B", "B", "B", "B", "B", "B", "B", "B", "Ti", "Ti", "Ti", "Ti", "Ti", "Ti", "Ti", "Ti", "Ti", "Ti", "Ti", "Ti", "Ti", "Ti", "Ti", "Ti", "B", "B", "B", "B", "B", "B", "B", "B", "B", "B", "B", "B", "B", "B", "B", "B", "Ti", "Ti", "Ti", "Ti", "Ti", "Ti", "Ti", "Ti", "Ti", "Ti", "Ti", "Ti"], "cartesian_positions_angstrom": [[-7.919, -3.644, -16.558], [-0.875, -0.802, -16.487], [-6.907, -6.479, -16.477], [-5.898, -9.311, -16.438], [-9.065, -5.725, -16.265], [-2.026, -2.874, -16.26], [-8.056, -8.565, -16.24], [-3.002, -0.052, -16.23], [-5.77, -2.791, -16.113], [-10.773, -11.314, -16.011], [-3.752, -8.448, -15.976], [-4.754, -5.611, -15.962], [-6.047, -4.5, -15.544], [-7.035, -1.679, -15.542], [-5.037, -7.318, -15.424], [-4.002, -10.205, -15.429], [-8.779, -7.21, -15.402], [-1.738, -4.377, -15.386], [-7.76, -10.089, -15.356], [-2.727, -1.556, -15.289], [-4.89, -0.889, -15.099], [-3.911, -3.588, -15.047], [-9.897, -9.332, -14.998], [-2.868, -6.461, -14.912], [-0.917, -2.489, -14.209], [-8.036, -5.262, -14.197], [-5.981, -11.019, -14.096], [-7.245, -8.191, -14.084], [-4.268, -8.694, -13.764], [-6.243, -2.993, -13.758], [-5.38, -5.725, -13.709], [-7.118, -0.175, -13.702], [-8.384, -10.615, -13.217], [-2.355, -4.454, -13.174], [-3.504, -1.829, -12.747], [-9.871, -8.568, -12.355], [-0.974, -1.133, -12.067], [-7.816, -6.732, -12.003], [-3.784, -6.927, -11.979], [-5.939, -8.54, -11.849], [-8.122, -3.756, -11.824], [-3.939, -0.27, -10.329], [-9.919, -10.026, -10.248], [-6.008, -4.081, -10.184], [-4.043, -11.327, -10.105], [-1.991, -4.095, -10.076], [-3.99, -5.545, -9.99], [-6.1, -9.985, -9.892], [-7.979, -5.64, -9.826], [-10.063, -8.616, -8.141], [-4.014, -1.374, -8.073], [-8.0, -1.408, -8.055], [-3.999, -7.087, -8.051], [-5.991, -2.835, -8.046], [-2.01, -2.793, -7.999], [-6.018, -8.5, -7.982], [-8.068, -7.17, -7.948], [-10.033, -9.932, -6.02], [-6.02, -9.932, -6.02], [-6.02, -4.257, -6.02], [-2.007, -4.257, -6.02], [-8.027, -5.676, -6.02], [-4.013, -5.676, -6.02], [-8.027, -11.351, -6.02], [-4.013, -11.351, -6.02], [-8.027, -7.095, -4.013], [-4.013, -7.095, -4.013], [-4.013, -1.419, -4.013], [-8.027, -1.419, -4.013], [-6.02, -2.838, -4.013], [-2.007, -2.838, -4.013], [-6.02, -8.514, -4.013], [-10.033, -8.514, -4.013], [-6.02, -4.257, -2.007], [-2.007, -4.257, -2.007], [-6.02, -9.932, -2.007], [-10.033, -9.932, -2.007], [-8.027, -11.351, -2.007], [-4.013, -11.351, -2.007], [-4.013, -5.676, -2.007], [-8.027, -5.676, -2.007], [-4.013, -1.419, 0.0], [-8.027, -1.419, 0.0], [-4.013, -7.095, 0.0], [-8.027, -7.095, 0.0], [-6.02, -8.514, 0.0], [-10.033, -8.514, 0.0], [-2.007, -2.838, 0.0], [-6.02, -2.838, 0.0], [-6.02, -9.932, 2.007], [-10.033, -9.932, 2.007], [-2.007, -4.257, 2.007], [-6.02, -4.257, 2.007], [-4.013, -5.676, 2.007], [-8.027, -5.676, 2.007], [-4.013, -11.351, 2.007], [-8.027, -11.351, 2.007], [-4.013, -7.095, 4.013], [-8.027, -7.095, 4.013], [-8.027, -1.419, 4.013], [-4.013, -1.419, 4.013], [-2.007, -2.838, 4.013], [-6.02, -2.838, 4.013], [-10.033, -8.514, 4.013], [-6.02, -8.514, 4.013], [-2.007, -4.257, 6.02], [-6.02, -4.257, 6.02], [-10.033, -9.932, 6.02], [-6.02, -9.932, 6.02], [-4.013, -11.351, 6.02], [-8.027, -11.351, 6.02], [-8.027, -5.676, 6.02], [-4.013, -5.676, 6.02], [-10.053, -8.457, 7.875], [-6.142, -8.4, 7.967], [-7.958, -1.489, 7.996], [-4.046, -7.095, 8.0], [-3.947, -1.402, 8.074], [-8.126, -6.999, 8.088], [-5.921, -2.894, 8.094], [-1.943, -2.896, 8.155], [-3.995, -11.05, 9.623], [-6.186, -9.916, 9.867], [-10.061, -9.617, 9.999], [-4.216, -0.069, 10.177], [-3.465, -6.182, 10.18], [-1.952, -4.059, 10.412], [-8.834, -6.442, 10.433], [-5.491, -3.712, 10.484], [-6.37, -5.804, 11.725], [-7.484, -2.789, 11.786], [-5.279, -8.675, 11.809], [-0.566, -0.379, 11.867], [-10.65, -7.7, 12.229], [-3.75, -4.691, 12.302], [-4.733, -1.801, 12.354], [-9.532, -10.285, 12.616], [-7.842, -7.981, 12.676], [-6.918, -10.875, 12.702], [-8.857, -5.122, 12.722], [-1.94, -2.404, 12.745], [-5.033, -6.894, 13.689], [-6.05, -4.025, 13.707], [-3.975, -9.797, 13.713], [-6.996, -1.15, 13.77], [-6.17, -8.991, 13.924], [-8.186, -3.271, 13.975], [-7.189, -6.121, 13.965], [-1.176, -0.472, 14.0], [-2.886, -6.042, 14.003], [-3.904, -3.174, 14.056], [-9.902, -8.837, 14.206], [-4.866, -0.351, 14.24], [-3.145, -7.748, 14.59], [-4.154, -4.911, 14.608], [-5.148, -2.057, 14.655], [-10.165, -10.575, 14.792], [-6.899, -7.641, 14.819], [-5.901, -10.483, 14.836], [-7.912, -4.794, 14.853], [-0.893, -1.971, 14.864], [-2.03, -4.057, 15.076], [-9.041, -6.874, 15.07], [-3.016, -1.219, 15.11], [-8.012, -9.708, 15.126], [-7.132, -2.88, 16.036], [-0.108, -0.041, 16.041], [-6.128, -5.717, 16.01], [-5.131, -8.563, 16.003], [-4.413, -3.401, 16.414], [-5.417, -0.564, 16.465], [-3.413, -6.226, 16.389], [-10.442, -9.049, 16.441], [-8.564, -5.071, 17.308], [-1.54, -2.24, 17.325], [-7.56, -7.91, 17.301], [-6.557, -10.752, 17.322], [-3.664, -1.48, 17.602], [-8.682, -9.987, 17.589], [-2.665, -4.311, 17.584], [-9.688, -7.142, 17.571], [-6.406, -4.21, 17.804], [-7.414, -1.373, 17.816], [-5.405, -7.046, 17.788], [-4.408, -9.883, 17.802], [-7.687, -3.095, 18.319], [-0.667, -0.254, 18.322], [-6.679, -5.929, 18.302], [-5.679, -8.765, 18.303], [-2.394, -5.82, 18.515], [-3.395, -2.989, 18.535], [-9.414, -8.658, 18.521], [-4.398, -0.151, 18.542], [-5.53, -2.234, 18.806], [-10.554, -10.741, 18.795], [-4.524, -5.064, 18.796], [-3.526, -7.896, 18.784], [-1.648, -3.909, 19.708], [-2.654, -1.072, 19.722], [-8.661, -6.742, 19.672], [-7.656, -9.588, 19.684], [-6.957, -4.425, 20.09], [-7.983, -1.586, 20.093], [-5.947, -7.255, 20.08], [-4.962, -10.09, 20.094]]}, "structure_relaxed_in_r2scan": {"lattice_angstrom": [[-8.027, 0.0, 0.0], [-4.013, -11.351, 0.0], [-2.128, -5.277, 37.47]], "species": ["Ti", "Ti", "Ti", "Ti", "B", "B", "B", "B", "B", "B", "B", "B", "B", "B", "B", "B", "B", "B", "B", "B", "Ti", "Ti", "Ti", "Ti", "Ti", "Ti", "Ti", "Ti", "Ti", "Ge", "Ti", "Ti", "Ge", "Ge", "Ti", "Ge", "Ge", "Ge", "Ge", "Ge", "Ti", "Ge", "Ge", "Ge", "Ge", "Ge", "Ge", "Ge", "Ge", "Ge", "Ge", "Ge", "Ge", "Ge", "Ge", "Ge", "Ge", "Ge", "Ge", "Ge", "Ge", "Ge", "Ge", "Ge", "Ge", "Ge", "Ge", "Ge", "Ge", "Ge", "Ge", "Ge", "Ge", "Ge", "Ge", "Ge", "Ge", "Ge", "Ge", "Ge", "Ge", "Ge", "Ge", "Ge", "Ge", "Ge", "Ge", "Ge", "Ge", "Ge", "Ge", "Ge", "Ge", "Ge", "Ge", "Ge", "Ge", "Ge", "Ge", "Ge", "Ge", "Ge", "Ge", "Ge", "Ge", "Ge", "Ge", "Ge", "Ge", "Ge", "Ge", "Ge", "Ge", "Ge", "Ge", "Ge", "Ge", "Ge", "Ge", "Ge", "Ge", "Ge", "Ge", "Ge", "Ge", "Ge", "Ge", "Ge", "Ge", "Ge", "Ge", "Ge", "Ge", "Ti", "Ti", "Ti", "Ge", "Ti", "Ti", "Ti", "Ti", "Ti", "Ti", "Ti", "Ti", "B", "B", "B", "B", "B", "B", "B", "B", "B", "B", "B", "B", "B", "B", "B", "B", "Ti", "Ti", "Ti", "Ti", "Ti", "Ti", "Ti", "Ti", "Ti", "Ti", "Ti", "Ti", "Ti", "Ti", "Ti", "Ti", "B", "B", "B", "B", "B", "B", "B", "B", "B", "B", "B", "B", "B", "B", "B", "B", "Ti", "Ti", "Ti", "Ti", "Ti", "Ti", "Ti", "Ti", "Ti", "Ti", "Ti", "Ti"], "cartesian_positions_angstrom": [[-7.913, -3.648, -16.532], [-0.867, -0.811, -16.48], [-6.894, -6.486, -16.467], [-5.893, -9.312, -16.442], [-9.06, -5.727, -16.261], [-2.027, -2.881, -16.247], [-8.04, -8.564, -16.234], [-3.003, -0.057, -16.223], [-5.739, -2.784, -16.122], [-10.758, -11.303, -16.028], [-3.743, -8.456, -15.989], [-4.74, -5.627, -15.972], [-6.023, -4.523, -15.57], [-7.022, -1.663, -15.564], [-5.022, -7.328, -15.436], [-3.992, -10.197, -15.459], [-8.77, -7.214, -15.39], [-1.728, -4.376, -15.37], [-7.739, -10.092, -15.346], [-2.73, -1.563, -15.277], [-4.884, -0.879, -15.096], [-3.904, -3.605, -15.044], [-9.886, -9.329, -15.021], [-2.844, -6.478, -14.914], [-0.926, -2.468, -14.211], [-8.031, -5.289, -14.192], [-5.962, -11.033, -14.087], [-7.25, -8.192, -14.07], [-4.244, -8.707, -13.78], [-6.295, -3.044, -13.853], [-5.371, -5.767, -13.716], [-7.162, -0.134, -13.725], [-8.362, -10.619, -13.219], [-2.34, -4.462, -13.154], [-3.392, -1.815, -12.701], [-9.841, -8.603, -12.345], [-0.964, -1.138, -12.032], [-7.804, -6.739, -12.013], [-3.754, -6.968, -11.976], [-5.939, -8.65, -11.884], [-8.12, -3.815, -11.798], [-3.939, -0.284, -10.329], [-9.896, -10.026, -10.21], [-5.972, -4.075, -10.2], [-4.026, -11.317, -10.067], [-2.026, -4.108, -10.072], [-3.995, -5.58, -9.974], [-6.106, -10.004, -9.878], [-7.962, -5.628, -9.833], [-10.068, -8.604, -8.129], [-4.019, -1.381, -8.067], [-7.998, -1.417, -8.048], [-4.01, -7.106, -8.032], [-5.993, -2.846, -8.044], [-2.011, -2.794, -7.999], [-6.034, -8.495, -7.988], [-8.082, -7.157, -7.946], [-10.033, -9.932, -6.02], [-6.02, -9.932, -6.02], [-6.02, -4.257, -6.02], [-2.007, -4.257, -6.02], [-8.027, -5.676, -6.02], [-4.013, -5.676, -6.02], [-8.027, -11.351, -6.02], [-4.013, -11.351, -6.02], [-8.027, -7.095, -4.013], [-4.013, -7.095, -4.013], [-4.013, -1.419, -4.013], [-8.027, -1.419, -4.013], [-6.02, -2.838, -4.013], [-2.007, -2.838, -4.013], [-6.02, -8.514, -4.013], [-10.033, -8.514, -4.013], [-6.02, -4.257, -2.007], [-2.007, -4.257, -2.007], [-6.02, -9.932, -2.007], [-10.033, -9.932, -2.007], [-8.027, -11.351, -2.007], [-4.013, -11.351, -2.007], [-4.013, -5.676, -2.007], [-8.027, -5.676, -2.007], [-4.013, -1.419, 0.0], [-8.027, -1.419, 0.0], [-4.013, -7.095, 0.0], [-8.027, -7.095, 0.0], [-6.02, -8.514, 0.0], [-10.033, -8.514, 0.0], [-2.007, -2.838, 0.0], [-6.02, -2.838, 0.0], [-6.02, -9.932, 2.007], [-10.033, -9.932, 2.007], [-2.007, -4.257, 2.007], [-6.02, -4.257, 2.007], [-4.013, -5.676, 2.007], [-8.027, -5.676, 2.007], [-4.013, -11.351, 2.007], [-8.027, -11.351, 2.007], [-4.013, -7.095, 4.013], [-8.027, -7.095, 4.013], [-8.027, -1.419, 4.013], [-4.013, -1.419, 4.013], [-2.007, -2.838, 4.013], [-6.02, -2.838, 4.013], [-10.033, -8.514, 4.013], [-6.02, -8.514, 4.013], [-2.007, -4.257, 6.02], [-6.02, -4.257, 6.02], [-10.033, -9.932, 6.02], [-6.02, -9.932, 6.02], [-4.013, -11.351, 6.02], [-8.027, -11.351, 6.02], [-8.027, -5.676, 6.02], [-4.013, -5.676, 6.02], [-10.1, -8.479, 7.886], [-6.166, -8.404, 7.973], [-7.975, -1.482, 8.005], [-4.07, -7.084, 8.009], [-3.963, -1.4, 8.076], [-8.166, -7.03, 8.059], [-5.945, -2.894, 8.084], [-1.967, -2.89, 8.141], [-4.029, -11.041, 9.633], [-6.231, -9.924, 9.86], [-10.08, -9.623, 10.015], [-4.227, -0.095, 10.181], [-3.494, -6.221, 10.225], [-1.936, -4.105, 10.383], [-8.856, -6.468, 10.424], [-5.47, -3.601, 10.487], [-6.35, -5.806, 11.738], [-7.477, -2.771, 11.81], [-5.315, -8.688, 11.833], [-0.516, -0.366, 11.885], [-10.602, -7.699, 12.212], [-3.756, -4.632, 12.279], [-4.694, -1.83, 12.36], [-9.497, -10.26, 12.65], [-7.84, -7.953, 12.681], [-6.898, -10.882, 12.7], [-8.831, -5.09, 12.7], [-1.924, -2.395, 12.745], [-5.018, -6.874, 13.688], [-6.032, -4.019, 13.723], [-3.968, -9.779, 13.724], [-6.99, -1.158, 13.803], [-6.168, -8.984, 13.94], [-8.177, -3.269, 13.992], [-7.175, -6.109, 13.966], [-1.169, -0.466, 14.021], [-2.878, -6.023, 14.007], [-3.898, -3.171, 14.08], [-9.899, -8.824, 14.224], [-4.86, -0.344, 14.252], [-3.136, -7.725, 14.6], [-4.133, -4.893, 14.605], [-5.134, -2.053, 14.662], [-10.154, -10.568, 14.798], [-6.888, -7.635, 14.827], [-5.888, -10.475, 14.848], [-7.905, -4.791, 14.853], [-0.882, -1.963, 14.875], [-2.016, -4.049, 15.067], [-9.03, -6.864, 15.046], [-3.01, -1.215, 15.099], [-8.006, -9.699, 15.117], [-7.113, -2.868, 16.036], [-0.089, -0.036, 16.046], [-6.109, -5.712, 16.006], [-5.111, -8.542, 15.999], [-4.401, -3.397, 16.414], [-5.405, -0.559, 16.464], [-3.398, -6.208, 16.386], [-10.432, -9.035, 16.432], [-8.537, -5.063, 17.295], [-1.51, -2.231, 17.318], [-7.532, -7.903, 17.292], [-6.53, -10.743, 17.306], [-3.642, -1.471, 17.59], [-8.659, -9.977, 17.585], [-2.641, -4.308, 17.576], [-9.668, -7.137, 17.565], [-6.378, -4.202, 17.798], [-7.385, -1.366, 17.819], [-5.377, -7.037, 17.779], [-4.38, -9.873, 17.8], [-7.664, -3.091, 18.312], [-0.647, -0.247, 18.314], [-6.66, -5.923, 18.29], [-5.657, -8.76, 18.291], [-2.367, -5.816, 18.507], [-3.37, -2.981, 18.522], [-9.39, -8.653, 18.507], [-4.37, -0.141, 18.529], [-5.504, -2.23, 18.8], [-10.531, -10.734, 18.787], [-4.504, -5.056, 18.789], [-3.506, -7.89, 18.779], [-1.611, -3.892, 19.68], [-2.61, -1.074, 19.694], [-8.621, -6.734, 19.658], [-7.62, -9.583, 19.671], [-6.917, -4.424, 20.076], [-7.944, -1.572, 20.086], [-5.912, -7.248, 20.06], [-4.929, -10.082, 20.087]]}}, {"contact_face": "(100)", "contact_strains_percent": [4.4, -1.8], "area_angstrom2": 113.9, "formula": "B64Ge135Ti81", "electron_barrier_eV": 0.46, "hole_barrier_eV": 0.19, "interface_energy_J_per_m2": 1.39, "rough_electron_barriers_at_the_semiconductors_upper_and_lower_faces_from_the_field_in_its_middle_eV": [0.52, 0.41], "k_mesh": [4, 2, 1], "largest_force_eV_per_angstrom": 0.068, "relaxation_settled": true, "thickest_mixed_layer_angstrom": 1.3, "contact_atoms": 145, "contact_atoms_over_3.6_angstrom_from_the_semiconductors": 108, "structure_from_the_learned_potential": {"lattice_angstrom": [[-8.027, 5.676, 0.0], [-4.013, -11.351, 0.0], [-3.528, 3.782, 41.145]], "species": ["Ti", "Ti", "Ti", "Ti", "Ti", "Ti", "Ti", "Ti", "B", "B", "B", "B", "B", "B", "B", "B", "B", "B", "B", "B", "B", "B", "B", "B", "Ti", "Ti", "Ti", "Ti", "Ti", "Ti", "Ti", "Ti", "Ti", "Ti", "Ti", "Ti", "Ti", "Ti", "Ti", "Ti", "Ge", "Ge", "Ge", "Ge", "Ge", "Ge", "Ge", "Ge", "Ge", "Ge", "Ge", "Ge", "Ge", "Ge", "Ge", "Ge", "Ge", "Ge", "Ge", "Ge", "Ge", "Ge", "Ge", "Ge", "Ge", "Ge", "Ge", "Ge", "Ge", "Ge", "Ge", "Ge", "Ge", "Ge", "Ge", "Ge", "Ge", "Ge", "Ge", "Ge", "Ge", "Ge", "Ge", "Ge", "Ge", "Ge", "Ge", "Ge", "Ge", "Ge", "Ge", "Ge", "Ge", "Ge", "Ge", "Ge", "Ge", "Ge", "Ge", "Ge", "Ge", "Ge", "Ge", "Ge", "Ge", "Ge", "Ge", "Ge", "Ge", "Ge", "Ge", "Ge", "Ge", "Ge", "Ge", "Ge", "Ge", "Ge", "Ge", "Ge", "Ge", "Ge", "Ge", "Ge", "Ge", "Ge", "Ge", "Ge", "Ge", "Ge", "Ge", "Ge", "Ge", "Ge", "Ge", "Ge", "Ge", "Ge", "Ge", "Ge", "Ge", "Ge", "Ge", "Ge", "Ge", "Ge", "Ge", "Ge", "Ge", "Ge", "Ge", "Ge", "Ge", "Ge", "Ge", "Ge", "Ge", "Ge", "Ge", "Ge", "Ti", "Ge", "Ge", "Ge", "Ge", "Ge", "Ge", "Ge", "Ge", "Ge", "Ge", "Ge", "Ge", "Ge", "Ge", "Ge", "Ti", "Ti", "Ti", "Ti", "Ti", "Ti", "Ti", "Ti", "Ti", "Ti", "Ti", "Ti", "Ti", "Ti", "Ti", "Ti", "B", "B", "B", "B", "B", "B", "B", "B", "B", "B", "B", "B", "B", "B", "B", "B", "Ti", "Ti", "Ti", "Ti", "Ti", "Ti", "Ti", "Ti", "Ti", "Ti", "Ti", "Ti", "Ti", "Ti", "Ti", "Ti", "B", "B", "B", "B", "B", "B", "B", "B", "B", "B", "B", "B", "B", "B", "B", "B", "Ti", "Ti", "Ti", "Ti", "Ti", "Ti", "Ti", "Ti", "Ti", "Ti", "Ti", "Ti", "Ti", "Ti", "Ti", "Ti", "B", "B", "B", "B", "B", "B", "B", "B", "B", "B", "B", "B", "B", "B", "B", "B", "Ti", "Ti", "Ti", "Ti", "Ti", "Ti", "Ti", "Ti"], "cartesian_positions_angstrom": [[-4.149, 1.049, -16.791], [-7.638, 5.306, -16.738], [-5.144, -1.824, -16.726], [-7.156, -7.44, -16.73], [-10.657, -3.215, -16.709], [-8.63, 2.449, -16.71], [-9.643, -0.38, -16.695], [-6.122, -4.645, -16.651], [-1.715, 0.294, -15.884], [-4.754, -8.197, -15.82], [-7.248, -1.114, -15.815], [-6.23, 1.705, -15.824], [-8.283, -3.958, -15.799], [-9.292, -6.792, -15.808], [-2.695, -2.563, -15.786], [-3.752, -5.367, -15.733], [-5.87, 0.018, -15.471], [-1.35, -1.386, -15.466], [-4.887, 2.846, -15.468], [-4.397, -9.922, -15.465], [-6.911, -2.814, -15.436], [-3.388, -7.084, -15.427], [-2.337, -4.242, -15.409], [-7.949, -5.662, -15.408], [-3.509, -0.709, -14.832], [-6.555, -9.218, -14.827], [-7.041, 3.543, -14.692], [-9.03, -2.131, -14.628], [-10.093, -4.971, -14.579], [-7.963, 0.707, -14.565], [-4.459, -3.536, -14.501], [-5.526, -6.416, -14.494], [-5.011, 1.297, -13.746], [-6.155, -1.424, -13.737], [-2.659, -5.746, -13.704], [-7.303, -4.257, -13.707], [-3.846, -8.572, -13.707], [-1.6, -2.794, -13.677], [-1.034, 0.093, -13.68], [-8.415, -7.189, -13.659], [-10.9, -6.448, -12.475], [-9.582, -3.423, -12.452], [-7.082, 2.229, -12.461], [-8.396, -0.843, -12.446], [-3.673, -1.218, -12.385], [-6.362, -8.735, -12.38], [-3.262, -3.804, -12.006], [-6.752, -6.187, -11.98], [-4.325, -6.83, -11.866], [-5.67, -3.109, -11.858], [-11.923, -5.636, -10.284], [-6.141, 1.375, -10.269], [-4.017, -0.015, -10.22], [-6.014, -9.92, -10.212], [-9.919, -4.183, -10.129], [-8.139, -0.073, -10.118], [-2.114, -4.328, -9.896], [-7.91, -5.602, -9.893], [-4.069, -5.754, -9.678], [-5.948, -4.186, -9.676], [-7.994, 4.319, -8.155], [-6.048, 2.78, -8.15], [-3.991, -1.31, -8.082], [-6.043, -8.619, -8.077], [-9.998, -2.872, -8.037], [-8.058, -1.388, -8.036], [-2.004, -2.763, -8.022], [-8.027, -7.165, -8.018], [-4.035, -7.266, -7.862], [-5.993, -2.668, -7.862], [-6.02, -4.257, -6.02], [-6.02, 1.419, -6.02], [-2.007, -4.257, -6.02], [-2.007, 1.419, -6.02], [-10.033, -4.257, -6.02], [-4.013, 0.0, -6.02], [-8.027, -5.676, -6.02], [0.0, 0.0, -6.02], [-4.013, -5.676, -6.02], [-8.027, 0.0, -6.02], [-4.013, -1.419, -4.013], [-8.027, -7.095, -4.013], [-8.027, 4.257, -4.013], [-4.013, -7.095, -4.013], [-8.027, -1.419, -4.013], [-6.02, -8.514, -4.013], [-6.02, -2.838, -4.013], [-10.033, -2.838, -4.013], [-2.007, -2.838, -4.013], [-6.02, 2.838, -4.013], [-2.007, 1.419, -2.007], [-6.02, -4.257, -2.007], [-10.033, -4.257, -2.007], [-2.007, -4.257, -2.007], [-6.02, 1.419, -2.007], [-4.013, -5.676, -2.007], [-4.013, 0.0, -2.007], [-8.027, 0.0, -2.007], [0.0, 0.0, -2.007], [-8.027, -5.676, -2.007], [-4.013, -7.095, 0.0], [-4.013, -1.419, 0.0], [-8.027, -1.419, 0.0], [-8.027, 4.257, 0.0], [-8.027, -7.095, 0.0], [-2.007, -2.838, 0.0], [-6.02, -8.514, 0.0], [-6.02, 2.838, 0.0], [-10.033, -2.838, 0.0], [-6.02, -2.838, 0.0], [-2.007, -4.257, 2.007], [-2.007, 1.419, 2.007], [-6.02, 1.419, 2.007], [-10.033, -4.257, 2.007], [-6.02, -4.257, 2.007], [0.0, 0.0, 2.007], [-4.013, -5.676, 2.007], [-8.027, -5.676, 2.007], [-8.027, 0.0, 2.007], [-4.013, 0.0, 2.007], [-8.027, 4.257, 4.013], [-4.013, -7.095, 4.013], [-8.027, -7.095, 4.013], [-8.027, -1.419, 4.013], [-4.013, -1.419, 4.013], [-10.033, -2.838, 4.013], [-2.007, -2.838, 4.013], [-6.02, -2.838, 4.013], [-6.02, 2.838, 4.013], [-6.02, -8.514, 4.013], [-10.033, -4.257, 6.02], [-2.007, -4.257, 6.02], [-6.02, -4.257, 6.02], [-6.02, 1.419, 6.02], [-2.007, 1.419, 6.02], [-8.027, 0.0, 6.02], [0.0, 0.0, 6.02], [-4.013, 0.0, 6.02], [-8.027, -5.676, 6.02], [-4.013, -5.676, 6.02], [-6.002, -8.466, 7.967], [-8.08, -1.46, 7.976], [-3.994, -7.116, 7.978], [-6.006, -2.766, 7.988], [-10.041, -2.885, 8.027], [-8.064, 4.246, 8.034], [-6.042, 2.87, 8.057], [-2.015, -2.883, 8.071], [-3.964, -1.386, 8.08], [-8.012, -7.053, 8.121], [-6.157, 1.297, 9.97], [-8.168, -0.116, 9.986], [-5.947, -4.085, 9.986], [-3.951, 0.214, 10.01], [-4.036, -5.84, 10.022], [-11.999, -5.674, 10.031], [-9.952, -4.312, 10.032], [-5.927, -9.735, 10.037], [-2.153, -4.292, 10.113], [-7.9, -5.709, 10.252], [-5.674, -5.493, 11.992], [-3.445, -3.13, 12.048], [-6.107, -8.29, 12.154], [-8.093, -1.321, 12.196], [-7.36, 4.662, 12.247], [-10.247, -3.492, 12.347], [-6.653, 1.559, 12.383], [-3.734, 0.222, 12.458], [-4.544, 2.67, 13.103], [-7.939, -6.061, 13.112], [-3.469, -7.126, 13.122], [-6.766, -3.392, 13.147], [-4.39, -10.243, 13.179], [-5.826, -0.866, 13.189], [-1.364, -2.034, 13.22], [-2.188, -4.941, 13.251], [-10.107, -5.404, 14.385], [-9.032, -2.54, 14.418], [-7.982, 0.26, 14.429], [-7.024, 3.079, 14.434], [-4.514, -4.093, 14.453], [-2.53, 1.6, 14.46], [-5.632, -6.918, 14.466], [-3.515, -1.288, 14.496], [-5.264, 0.94, 15.301], [-7.295, -4.741, 15.38], [-0.774, -0.472, 15.374], [-3.778, -8.928, 15.412], [-8.32, -7.543, 15.425], [-1.789, -3.352, 15.436], [-6.302, -1.94, 15.473], [-2.78, -6.143, 15.506], [-9.67, -3.982, 16.157], [-6.66, 4.535, 16.162], [-8.637, -1.152, 16.189], [-7.651, 1.688, 16.188], [-3.16, 0.239, 16.193], [-4.158, -2.616, 16.204], [-6.185, -8.266, 16.201], [-5.173, -5.44, 16.206], [-11.042, -5.118, 16.541], [-8.018, 3.384, 16.559], [-10.005, -2.294, 16.564], [-4.522, -0.891, 16.57], [-3.531, 1.944, 16.566], [-5.517, -3.75, 16.584], [-8.982, 0.535, 16.582], [-6.547, -6.561, 16.588], [-5.9, 2.699, 17.451], [-5.408, -10.076, 17.46], [-6.885, -0.132, 17.467], [-8.927, -5.802, 17.464], [-2.394, -1.563, 17.472], [-7.916, -2.984, 17.473], [-4.42, -7.243, 17.49], [-3.406, -4.402, 17.502], [-8.657, 1.994, 18.363], [-4.155, 0.564, 18.358], [-9.664, -0.847, 18.369], [-5.16, -2.274, 18.368], [-10.677, -3.682, 18.349], [-6.17, -5.112, 18.372], [-7.666, 4.836, 18.344], [-7.174, -7.948, 18.364], [-6.266, 1.243, 19.25], [-1.752, -0.178, 19.253], [-7.269, -1.594, 19.262], [-2.749, -3.017, 19.265], [-8.278, -4.43, 19.256], [-3.754, -5.856, 19.271], [-9.281, -7.269, 19.249], [-4.761, -8.693, 19.26], [-2.393, -4.715, 19.616], [-5.911, -0.456, 19.611], [-3.4, -7.551, 19.612], [-6.919, -3.29, 19.612], [-4.408, -10.387, 19.6], [-7.928, -6.128, 19.605], [-1.395, -1.874, 19.604], [-4.912, 2.383, 19.6], [-8.024, 0.212, 20.513], [-3.508, -1.206, 20.512], [-9.028, -2.617, 20.512], [-4.511, -4.042, 20.515], [-10.032, -5.456, 20.495], [-5.514, -6.88, 20.509], [-7.019, 3.049, 20.497], [-2.505, 1.631, 20.504], [-1.749, -3.337, 21.395], [-5.265, 0.921, 21.392], [-2.754, -6.17, 21.401], [-6.268, -1.911, 21.404], [-3.76, -9.002, 21.392], [-7.271, -4.745, 21.393], [-0.748, -0.494, 21.385], [-8.274, -7.589, 21.382], [-7.663, 1.66, 22.293], [-3.155, 0.253, 22.29], [-8.674, -1.164, 22.312], [-4.161, -2.586, 22.3], [-9.674, -3.992, 22.287], [-5.162, -5.42, 22.296], [-6.656, 4.508, 22.267], [-6.162, -8.258, 22.281], [-9.025, 0.523, 22.655], [-4.511, -0.889, 22.651], [-10.03, -2.296, 22.655], [-5.515, -3.724, 22.649], [-11.026, -5.137, 22.616], [-6.518, -6.56, 22.637], [-8.018, 3.36, 22.617], [-3.509, 1.951, 22.633], [-6.91, -0.151, 23.572], [-2.395, -1.566, 23.53], [-7.914, -2.965, 23.561], [-3.403, -4.404, 23.55], [-8.916, -5.806, 23.51], [-4.407, -7.233, 23.548], [-5.905, 2.683, 23.515], [-5.411, -10.068, 23.528]]}, "structure_relaxed_in_r2scan": {"lattice_angstrom": [[-8.027, 5.676, 0.0], [-4.013, -11.351, 0.0], [-3.53, 3.788, 41.118]], "species": ["Ti", "Ti", "Ti", "Ti", "Ti", "Ti", "Ti", "Ti", "B", "B", "B", "B", "B", "B", "B", "B", "B", "B", "B", "B", "B", "B", "B", "B", "Ti", "Ti", "Ti", "Ti", "Ti", "Ti", "Ti", "Ti", "Ti", "Ti", "Ti", "Ti", "Ti", "Ti", "Ti", "Ti", "Ge", "Ge", "Ge", "Ge", "Ge", "Ge", "Ge", "Ge", "Ge", "Ge", "Ge", "Ge", "Ge", "Ge", "Ge", "Ge", "Ge", "Ge", "Ge", "Ge", "Ge", "Ge", "Ge", "Ge", "Ge", "Ge", "Ge", "Ge", "Ge", "Ge", "Ge", "Ge", "Ge", "Ge", "Ge", "Ge", "Ge", "Ge", "Ge", "Ge", "Ge", "Ge", "Ge", "Ge", "Ge", "Ge", "Ge", "Ge", "Ge", "Ge", "Ge", "Ge", "Ge", "Ge", "Ge", "Ge", "Ge", "Ge", "Ge", "Ge", "Ge", "Ge", "Ge", "Ge", "Ge", "Ge", "Ge", "Ge", "Ge", "Ge", "Ge", "Ge", "Ge", "Ge", "Ge", "Ge", "Ge", "Ge", "Ge", "Ge", "Ge", "Ge", "Ge", "Ge", "Ge", "Ge", "Ge", "Ge", "Ge", "Ge", "Ge", "Ge", "Ge", "Ge", "Ge", "Ge", "Ge", "Ge", "Ge", "Ge", "Ge", "Ge", "Ge", "Ge", "Ge", "Ge", "Ge", "Ge", "Ge", "Ge", "Ge", "Ge", "Ge", "Ge", "Ge", "Ge", "Ge", "Ge", "Ge", "Ge", "Ti", "Ge", "Ge", "Ge", "Ge", "Ge", "Ge", "Ge", "Ge", "Ge", "Ge", "Ge", "Ge", "Ge", "Ge", "Ge", "Ti", "Ti", "Ti", "Ti", "Ti", "Ti", "Ti", "Ti", "Ti", "Ti", "Ti", "Ti", "Ti", "Ti", "Ti", "Ti", "B", "B", "B", "B", "B", "B", "B", "B", "B", "B", "B", "B", "B", "B", "B", "B", "Ti", "Ti", "Ti", "Ti", "Ti", "Ti", "Ti", "Ti", "Ti", "Ti", "Ti", "Ti", "Ti", "Ti", "Ti", "Ti", "B", "B", "B", "B", "B", "B", "B", "B", "B", "B", "B", "B", "B", "B", "B", "B", "Ti", "Ti", "Ti", "Ti", "Ti", "Ti", "Ti", "Ti", "Ti", "Ti", "Ti", "Ti", "Ti", "Ti", "Ti", "Ti", "B", "B", "B", "B", "B", "B", "B", "B", "B", "B", "B", "B", "B", "B", "B", "B", "Ti", "Ti", "Ti", "Ti", "Ti", "Ti", "Ti", "Ti"], "cartesian_positions_angstrom": [[-4.149, 1.041, -16.773], [-7.638, 5.294, -16.71], [-5.13, -1.829, -16.703], [-7.146, -7.448, -16.69], [-10.66, -3.225, -16.682], [-8.621, 2.446, -16.681], [-9.643, -0.389, -16.664], [-6.126, -4.653, -16.623], [-1.721, 0.288, -15.883], [-4.756, -8.199, -15.809], [-7.233, -1.125, -15.787], [-6.213, 1.694, -15.791], [-8.257, -3.977, -15.762], [-9.276, -6.798, -15.776], [-2.679, -2.579, -15.758], [-3.72, -5.384, -15.703], [-5.87, 0.011, -15.466], [-1.36, -1.387, -15.456], [-4.891, 2.837, -15.461], [-4.409, -9.932, -15.45], [-6.906, -2.824, -15.413], [-3.387, -7.096, -15.4], [-2.316, -4.254, -15.37], [-7.941, -5.672, -15.358], [-3.516, -0.714, -14.814], [-6.561, -9.227, -14.811], [-7.031, 3.532, -14.68], [-9.025, -2.147, -14.62], [-10.08, -4.97, -14.518], [-7.952, 0.691, -14.506], [-4.437, -3.568, -14.43], [-5.527, -6.405, -14.458], [-4.961, 1.272, -13.754], [-6.112, -1.436, -13.757], [-2.652, -5.784, -13.683], [-7.342, -4.227, -13.67], [-3.908, -8.587, -13.71], [-1.573, -2.771, -13.678], [-1.11, 0.12, -13.667], [-8.472, -7.202, -13.62], [-11.064, -6.468, -12.446], [-9.681, -3.306, -12.401], [-6.937, 2.251, -12.44], [-8.322, -0.922, -12.405], [-3.645, -1.191, -12.359], [-6.431, -8.757, -12.35], [-3.226, -3.738, -11.977], [-6.774, -6.224, -11.971], [-4.371, -6.876, -11.86], [-5.637, -3.078, -11.857], [-11.934, -5.632, -10.234], [-6.131, 1.374, -10.218], [-4.016, -0.028, -10.176], [-6.035, -9.922, -10.178], [-9.941, -4.173, -10.106], [-8.119, -0.083, -10.098], [-2.09, -4.335, -9.886], [-7.936, -5.596, -9.899], [-4.07, -5.734, -9.712], [-5.957, -4.198, -9.708], [-7.997, 4.31, -8.126], [-6.05, 2.79, -8.121], [-3.991, -1.336, -8.058], [-6.042, -8.598, -8.064], [-9.999, -2.86, -8.024], [-8.055, -1.398, -8.02], [-1.997, -2.77, -8.017], [-8.034, -7.158, -8.023], [-4.035, -7.248, -7.88], [-5.995, -2.687, -7.876], [-6.02, -4.257, -6.02], [-6.02, 1.419, -6.02], [-2.007, -4.257, -6.02], [-2.007, 1.419, -6.02], [-10.033, -4.257, -6.02], [-4.013, 0.0, -6.02], [-8.027, -5.676, -6.02], [0.0, 0.0, -6.02], [-4.013, -5.676, -6.02], [-8.027, 0.0, -6.02], [-4.013, -1.419, -4.013], [-8.027, -7.095, -4.013], [-8.027, 4.257, -4.013], [-4.013, -7.095, -4.013], [-8.027, -1.419, -4.013], [-6.02, -8.514, -4.013], [-6.02, -2.838, -4.013], [-10.033, -2.838, -4.013], [-2.007, -2.838, -4.013], [-6.02, 2.838, -4.013], [-2.007, 1.419, -2.007], [-6.02, -4.257, -2.007], [-10.033, -4.257, -2.007], [-2.007, -4.257, -2.007], [-6.02, 1.419, -2.007], [-4.013, -5.676, -2.007], [-4.013, 0.0, -2.007], [-8.027, 0.0, -2.007], [0.0, 0.0, -2.007], [-8.027, -5.676, -2.007], [-4.013, -7.095, 0.0], [-4.013, -1.419, 0.0], [-8.027, -1.419, 0.0], [-8.027, 4.257, 0.0], [-8.027, -7.095, 0.0], [-2.007, -2.838, 0.0], [-6.02, -8.514, 0.0], [-6.02, 2.838, 0.0], [-10.033, -2.838, 0.0], [-6.02, -2.838, 0.0], [-2.007, -4.257, 2.007], [-2.007, 1.419, 2.007], [-6.02, 1.419, 2.007], [-10.033, -4.257, 2.007], [-6.02, -4.257, 2.007], [0.0, 0.0, 2.007], [-4.013, -5.676, 2.007], [-8.027, -5.676, 2.007], [-8.027, 0.0, 2.007], [-4.013, 0.0, 2.007], [-8.027, 4.257, 4.013], [-4.013, -7.095, 4.013], [-8.027, -7.095, 4.013], [-8.027, -1.419, 4.013], [-4.013, -1.419, 4.013], [-10.033, -2.838, 4.013], [-2.007, -2.838, 4.013], [-6.02, -2.838, 4.013], [-6.02, 2.838, 4.013], [-6.02, -8.514, 4.013], [-10.033, -4.257, 6.02], [-2.007, -4.257, 6.02], [-6.02, -4.257, 6.02], [-6.02, 1.419, 6.02], [-2.007, 1.419, 6.02], [-8.027, 0.0, 6.02], [0.0, 0.0, 6.02], [-4.013, 0.0, 6.02], [-8.027, -5.676, 6.02], [-4.013, -5.676, 6.02], [-6.003, -8.434, 7.945], [-8.086, -1.469, 7.967], [-3.987, -7.096, 7.986], [-6.008, -2.776, 7.99], [-10.046, -2.88, 8.018], [-8.058, 4.24, 8.009], [-6.047, 2.861, 8.051], [-2.015, -2.872, 8.056], [-3.966, -1.386, 8.084], [-8.032, -7.05, 8.127], [-6.168, 1.296, 9.96], [-8.153, -0.149, 9.996], [-5.996, -4.043, 10.044], [-3.945, 0.247, 9.97], [-4.052, -5.851, 10.058], [-11.981, -5.688, 9.993], [-9.971, -4.288, 10.034], [-5.896, -9.759, 9.956], [-2.153, -4.3, 10.077], [-7.929, -5.709, 10.259], [-5.727, -5.541, 11.959], [-3.336, -3.113, 12.045], [-6.005, -8.41, 12.112], [-8.109, -1.35, 12.213], [-7.379, 4.649, 12.204], [-10.324, -3.413, 12.314], [-6.662, 1.686, 12.347], [-3.689, 0.118, 12.404], [-4.531, 2.653, 13.149], [-7.962, -6.113, 13.133], [-3.529, -7.04, 13.105], [-6.69, -3.349, 13.112], [-4.409, -10.278, 13.205], [-5.854, -0.767, 13.18], [-1.384, -1.911, 13.234], [-2.146, -4.922, 13.286], [-10.137, -5.363, 14.384], [-9.071, -2.552, 14.399], [-7.97, 0.266, 14.438], [-7.054, 3.098, 14.438], [-4.51, -4.128, 14.445], [-2.554, 1.582, 14.459], [-5.681, -6.948, 14.449], [-3.562, -1.293, 14.492], [-5.277, 0.94, 15.318], [-7.276, -4.735, 15.336], [-0.768, -0.462, 15.404], [-3.775, -8.939, 15.424], [-8.325, -7.552, 15.436], [-1.788, -3.337, 15.425], [-6.298, -1.938, 15.44], [-2.779, -6.141, 15.497], [-9.656, -3.988, 16.171], [-6.646, 4.535, 16.174], [-8.636, -1.154, 16.189], [-7.647, 1.691, 16.191], [-3.169, 0.228, 16.199], [-4.169, -2.624, 16.21], [-6.189, -8.282, 16.207], [-5.167, -5.457, 16.204], [-11.01, -5.124, 16.553], [-8.007, 3.381, 16.565], [-9.99, -2.299, 16.563], [-4.526, -0.904, 16.582], [-3.522, 1.93, 16.574], [-5.513, -3.76, 16.577], [-8.976, 0.536, 16.586], [-6.536, -6.57, 16.586], [-5.9, 2.7, 17.464], [-5.416, -10.078, 17.475], [-6.893, -0.136, 17.472], [-8.922, -5.806, 17.477], [-2.4, -1.566, 17.48], [-7.906, -2.988, 17.474], [-4.418, -7.245, 17.498], [-3.406, -4.408, 17.499], [-8.652, 1.988, 18.365], [-4.158, 0.555, 18.361], [-9.652, -0.852, 18.367], [-5.154, -2.279, 18.366], [-10.668, -3.687, 18.348], [-6.165, -5.12, 18.364], [-7.661, 4.832, 18.349], [-7.172, -7.951, 18.363], [-6.263, 1.238, 19.256], [-1.747, -0.182, 19.261], [-7.267, -1.598, 19.26], [-2.743, -3.022, 19.268], [-8.267, -4.433, 19.261], [-3.747, -5.861, 19.273], [-9.275, -7.273, 19.255], [-4.753, -8.698, 19.267], [-2.392, -4.718, 19.62], [-5.913, -0.46, 19.615], [-3.397, -7.555, 19.616], [-6.915, -3.293, 19.614], [-4.405, -10.39, 19.607], [-7.923, -6.132, 19.61], [-1.393, -1.877, 19.612], [-4.913, 2.38, 19.605], [-8.029, 0.212, 20.512], [-3.514, -1.205, 20.511], [-9.03, -2.613, 20.512], [-4.514, -4.041, 20.512], [-10.035, -5.45, 20.492], [-5.517, -6.879, 20.504], [-7.029, 3.051, 20.493], [-2.508, 1.634, 20.504], [-1.754, -3.337, 21.403], [-5.27, 0.924, 21.398], [-2.76, -6.168, 21.409], [-6.276, -1.912, 21.407], [-3.763, -9.0, 21.4], [-7.274, -4.742, 21.4], [-0.752, -0.492, 21.392], [-8.277, -7.589, 21.387], [-7.664, 1.655, 22.294], [-3.154, 0.25, 22.294], [-8.674, -1.165, 22.315], [-4.161, -2.589, 22.301], [-9.673, -3.993, 22.289], [-5.162, -5.423, 22.3], [-6.657, 4.507, 22.262], [-6.161, -8.259, 22.285], [-9.023, 0.52, 22.663], [-4.509, -0.892, 22.653], [-10.025, -2.299, 22.66], [-5.51, -3.727, 22.651], [-11.015, -5.14, 22.623], [-6.514, -6.563, 22.638], [-8.014, 3.355, 22.619], [-3.503, 1.948, 22.634], [-6.903, -0.156, 23.586], [-2.399, -1.568, 23.537], [-7.911, -2.965, 23.56], [-3.405, -4.412, 23.552], [-8.903, -5.806, 23.506], [-4.399, -7.234, 23.549], [-5.904, 2.674, 23.511], [-5.408, -10.066, 23.537]]}}], "notes_on_the_results": {"notes": ["in 1 of its 2 cells the two crystals have mixed, so the interface isn't abrupt: the barrier there is that of the mixed layer found, and not of the contact's own crystal and face, and the interface energy includes the heat of that reaction, as far as this thin cell and short search let it go", "the search could add or remove atoms at the chemical potentials given, as if from a reservoir, and the interface energy includes what that gained; had the two crystals been their only source, with pure elements left over, the same cells would give 2.09 J/m², or less if those elements reacted in turn"]}, "run_times": ["structure search with the learned potential PET-MAD, 10 runs (103 to 302 atoms): 407 to 2,143 s each on 16 vCPUs (AMD EPYC, Intel Xeon).", "r²SCAN relaxation in our DFT code (205 atoms): 499 s on 16 vCPUs (AMD EPYC).", "r²SCAN single point in our DFT code (205 atoms): 331 s on 60 vCPUs (Intel Xeon).", "r²SCAN relaxation in our DFT code (280 atoms): 340 s on 60 vCPUs (AMD EPYC).", "r²SCAN single point in our DFT code (280 atoms): 399 s on 60 vCPUs (Intel Xeon)."]}